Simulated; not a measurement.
{"formula": "AuIn2", "space_group": "Fm-3m", "property": "the elastic constants, and the bulk, shear and Young's moduli", "method": {"name": "small strains, starting from the crystal as relaxed in RPBE", "program": "our DFT code", "run_in": "RPBE", "as_run": ["Our DFT code strained the relaxed crystal, in RPBE."], "in_general": "The cell is strained slightly along each independent direction, its atoms are relaxed, and the elastic constants are read from the stresses, in the ground state's own method and magnetic order. The moduli are Hill's means for a dense polycrystal at 0 K. They say how a perfect crystal gives at first, and nothing of when it yields or breaks. Our DFT code, VASP or ABINIT gives the forces and stresses, and our own scripts fit the constants to them. Outside our DFT code they also relax the atoms, and they correct VASP's stress for its cutoff."}, "notes": ["Our DFT code strained the relaxed crystal, in RPBE."], "values": {"bulk_modulus_in_GPa": 45, "shear_modulus_in_GPa": 17, "Young's_modulus_in_GPa": 44}, "structure": {"cell": {"a": 6.78}, "sites": [["Au", "4a", 0, 0, 0], ["In", "8c", 0.25, 0.25, 0.25]], "relaxed_in": "RPBE", "starting_structure": "a measured one from the Crystallography Open Database"}, "notes_on_the_results": {"notes": ["Elastic constants in GPa (atoms relaxed under strains of about 2%): C₁₁ = 66.0, C₁₂ = 35.0, C₄₄ = 17.5.", "A polycrystal, by Hill's mean: bulk modulus 45.3 GPa, shear modulus 16.6 GPa, Young's modulus 44.5 GPa, Poisson's ratio 0.34."]}, "run_times": {"this_calculation": ["Our DFT code, RPBE relaxation in a fixed cell for the elastic constants, 2 runs (3 atoms, 16×16×16 k-mesh, 3 steps): 9 to 31 s each on 16 vCPUs (AMD EPYC)."]}}